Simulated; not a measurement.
{"formula": "RbTiSnCl6", "space_group": "C2", "property": "electric field gradients and quadrupole couplings", "method": {"name": "r²SCAN+U+rVV10 (U = 1.4 eV on Ti)", "program": "dft", "known_error": "In our tests on 74 crystals, none a known magnet or with a U, 83 quadrupole couplings lay typically 10% from the measured ones, but small ones can be far off, and in four salts with nearly degenerate d orbitals Fe's Mössbauer splittings were mostly 1.6 to 3 times too large."}, "notes": ["The gradients are for atoms at rest. Vzz is the tensor's principal value of largest size. A coupling is the size of eQVzz/h, for the isotope's tabulated quadrupole moment Q (Stone, IAEA, INDC(NDS)-0833, 2021). A site's number counts its element's sites in the structure's order.", "Spin–orbit coupling is left out, which can move the gradients at and beside Sn. In our tests it moved some heavy elements' by next to nothing, and Bi's in Bi₂Se₃ by over half.", "The gradients are those of the magnetic state, whose order, uneven filling of the orbitals or slight distortion can give a site a gradient or an asymmetry that the structure's symmetry forbids. Where it makes a site's atoms differ, the largest is given. An NQR line leaves out the hyperfine field of that order, which would split it.", "The remaining notes are on the crystal's structure and ground state.", "In our tests on five chlorides and bromides, the gap in r²SCAN with a U was up to 1.5 eV too narrow.", "r²SCAN+U+rVV10 can choose the wrong magnetic order, or give one to a crystal that really has none.", "A U can give moments to a compound with one d electron that really has none, as it does the metal SrVO₃, and VO₂, whose ions really pair.", "With a U, an order of the d orbitals can distort a crystal far more than it really does."], "caution": "Some of these results are doubtful; see the notes after them.", "values": {"sites": {"Rb": {"Vzz_1e21_V_per_m2": -2.31, "asymmetry": 0.99, "isotope": "87Rb", "quadrupole_coupling_size_MHz": 7.47, "highest_NQR_line_MHz": 4.29}, "Ti": {"Vzz_1e21_V_per_m2": 6.22, "asymmetry": 0.02, "isotope": "49Ti", "quadrupole_coupling_size_MHz": 37.2, "highest_NQR_line_MHz": 7.96}, "Sn": {"Vzz_1e21_V_per_m2": -5.87, "asymmetry": 0.96}, "Cl1": {"Vzz_1e21_V_per_m2": -8.01, "asymmetry": 0.57, "Vzz_axis": "at 88° to its shortest bond (to Ti)", "isotope": "35Cl", "quadrupole_coupling_size_MHz": 15.8, "highest_NQR_line_MHz": 8.33}, "Cl2": {"Vzz_1e21_V_per_m2": -7.88, "asymmetry": 0.59, "Vzz_axis": "at 88° to its shortest bond (to Ti)", "isotope": "35Cl", "quadrupole_coupling_size_MHz": 15.6, "highest_NQR_line_MHz": 8.23}, "Cl3": {"Vzz_1e21_V_per_m2": 6.2, "asymmetry": 0.65, "Vzz_axis": "towards a neighbouring Ti", "isotope": "35Cl", "quadrupole_coupling_size_MHz": 12.3, "highest_NQR_line_MHz": 6.54}}}, "structure": {"cell": {"a": 7.476, "b": 11.04, "c": 6.639, "beta": 92.71}, "sites": [["Rb", "2a", 0, 0, 0], ["Ti", "2b", 0, 0.3364, 0.5], ["Sn", "2b", 0, 0.6895, 0.5], ["Cl", "4c", 0.1457, 0.5022, 0.7008], ["Cl", "4c", 0.1793, 0.1888, 0.703], ["Cl", "4c", 0.2228, 0.3307, 0.2539]], "relaxed_in": "r²SCAN+U+rVV10 (U = 1.4 eV on Ti)", "starting_structure": "a calculated one from the Alexandria database"}, "ground_state": {"method": "r²SCAN+U+rVV10", "program": "dft", "energy_above_hull_meV_per_atom": 49, "magnetic_order": "ferromagnetic", "kind_of_order_is_decided_in_this_method": false}, "notes_on_the_results": {"notes": ["By Löwdin's projections, Cl1's p orbital along the axis of Vzz holds 1.93 electrons, and the two across it 1.78 each on average; Cl2's p orbital along the axis of Vzz holds 1.95 electrons, and the two across it 1.79 each on average; Cl3's p orbital along the axis of Vzz holds 1.77 electrons, and the two across it 1.87 each on average. These counts move charge from anions to cations, so they compare only between sites with like neighbours, and to about 0.03 electron. In our tests an imbalance of under 0.2 electron followed the gradient poorly.", "Where the asymmetry is near 1, Vzz's sign and axis say little.", "The remaining notes are on the crystal's structure and ground state.", "The crystal's relaxation moved far from the starting structure.", "The crystal's relaxation began in space group P312 with 9 atoms in the primitive cell, and didn't keep that symmetry.", "The magnetic order is undecided, since the lowest states are too close to rank with confidence.", "The electrons with a U may settle in several states, and this is the lowest that a search found in this cell."]}, "run_times": {"this_property": ["r²SCAN+U+rVV10 single point with electric field gradients (9 atoms, 192 k-points, spin-polarised): 47 s on 16 vCPUs (Intel Xeon).", "r²SCAN+U+rVV10 single point (9 atoms, 192 k-points, spin-polarised): 52 s on 16 vCPUs (Intel Xeon).", "Together these used 26 vCPU-minutes."]}}